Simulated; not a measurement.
{"material": "amorphous SiO₂/largely crystalline HfO₂ with an oxide layer of Gd, at 3.6×10¹⁴ cations/cm²", "family": "thinner and thicker dipole layers between amorphous silica and largely crystalline hafnia", "design": {"dopant": "Gd", "codopant": null, "share": 50, "cations": 4}, "added_cations_1e14_per_cm2": {"Gd": 3.63}, "method": "Learned potentials made this structure. NEP89 quenched the two films, and PET-MAD relaxed them, and then, with every mass set to 25 u, melted the middle of the stack at 5000 K, held it at 3200 K for 4.5 ps, cooled it to 1400 K in 9 ps and then to 100 K, and relaxed it. r²SCAN in VASP at 420 eV (PAW, Γ point, dipole correction) then relaxed it for up to 12 steps, towards 0.12 eV/Å. Atoms tagged 0 stayed where the potentials put them, and those tagged 2 moved as one body. A threshold shift is the vacuum step of a blank, which is the same stack with a layer of HfO₂, less this stack's. The learned potential is poor for open 4f shells, so it melted Y in place of Gd, and only the DFT relaxation tells the two apart. There Gd is trivalent, with its 4f electrons held in the core, so their levels are left out of the gap. Our DFT code has no PAW file of Eu, Gd or Yb with 4f in the core, so VASP calculated these cells. The undoped ones are our DFT code's. The blank's layer has as many cations as this one. What HSE06 adds to the blank is taken from a blank with eight. No cell was tested for whether bonds still join the silica to the hafnia.", "check_against_measurements": "At this dose the method failed its check. With La, Al and Y, mean shifts from the blank were 0.165 V off, where predicting no shift gives 0.166, though the three came out in the measured order. From the stack with no layer, which wasn't the check's zero, they were 0.05 V off. The measured values were interpolated or scaled from other doses, and the other elements and quantities are unchecked at this one. Measured with Gd alone, in other stacks: about −0.35 V from a cap of unknown dose, though +0.11 V without the gate's silicon overlayer (Caraveo-Frescas et al., Applied Physics Letters, 2012).", "limits": "There is no silicon channel, gate metal or fixed charge, and the layer was put at the interface by hand. The potentials have no explicit long-range electrostatics. PET-MAD's energies favour large dipoles more than r²SCAN's do, so it probably exaggerates differences between layers. The slab's free faces can set its gap. The melt's height is fixed by an assumed volume for each oxide, which the added thickness mostly repeats.", "note": "This is one small glass. Its step scatters from glass to glass by 0.6 to 1.2 V, depending on the layer, so only the mean of many is a prediction. A state's shares are of its weight inside VASP's PAW spheres, and another division would give other shares.", "zero_of_the_shifts": "The blank only adds HfO₂ to HfO₂, which should shift nothing, yet its vacuum step lies 0.21 ± 0.05 V from that of the stack with no layer, for an unknown cause. So the zero of these shifts is unsure by about that much, and those from the blank were mostly more negative than the measured ones.", "threshold_shift_of_all_cells_V": {"mean": -0.266, "standard_error": 0.08, "cells": 127, "mean_from_the_stack_with_no_layer": -0.051}, "r2SCAN": {"vacuum_step_hafnia_less_silica_eV": -1.784, "slab_gap_eV": 3.944, "highest_filled_state_shares": {"Si": 0.0, "O": 0.89, "Hf": 0.07, "Gd": 0.04}, "lowest_empty_state_shares": {"Si": 0.0, "O": 0.13, "Hf": 0.87, "Gd": 0.0}, "threshold_shift_V": 0.623, "largest_force_left_eV_per_angstrom": 0.247, "dopants": {"Gd": {"effective_coordination_number": 4.65, "oxygen_bond_angstrom": 2.26, "share_of_its_oxygens_on_Si": 0.47, "share_of_its_oxygens_on_Hf": 0.53}}, "Si_O_Si_bridges": 44, "oxygens_on_one_Si": 8, "O_O_bonds": 0}, "structure_from_the_learned_potentials": {"cell_angstrom": [10.5, 10.5, 28.0], "elements": "Si Si O O Si O O Si O Si Si Si O O O O Si Si O O O O Si O O O O O Si O Si O O O O O Si O Si O Si O O O O O O O O O Si O Si Si Si Si O Si O O O O O Si Si O O O O O O Si O Hf O Hf O O O O O O O O O Hf O Hf Hf O O O O O O Hf Hf O Hf Hf O O O O O O Hf Hf O Hf Hf Hf O O Hf O Hf O O Hf O Hf O O Hf Hf O Hf O O O O O O Hf O O O O Hf O Hf O O Gd O Gd O O O O Gd O Gd", "tags": "0110000100011010001011010101101001010110101110000001011100011110110101012221211111212112122112121111211222211121222122222222121122211122112211111111111111", "positions_angstrom": [[4.136, 7.156, 6.327], [10.18, 8.156, 13.122], [7.172, 1.463, 10.31], [8.192, 3.64, 8.645], [0.783, 10.255, 5.979], [3.46, 0.611, 9.011], [5.888, 6.121, 8.545], [4.77, 5.351, 12.704], [10.328, 5.417, 7.924], [1.398, 2.364, 6.472], [1.23, 7.497, 5.898], [5.745, 7.912, 11.628], [0.919, 7.203, 12.636], [1.045, 3.868, 6.048], [2.809, 2.959, 10.239], [9.166, 0.664, 8.844], [3.33, 0.616, 7.404], [4.938, 7.411, 8.942], [5.056, 6.96, 12.821], [4.761, 0.127, 6.864], [6.299, 4.81, 12.985], [9.468, 6.064, 11.372], [5.347, 4.935, 7.523], [1.129, 1.39, 13.266], [4.253, 4.158, 8.433], [5.854, 9.284, 12.407], [7.31, 9.97, 7.08], [1.172, 6.474, 10.003], [8.767, 7.424, 10.79], [4.71, 5.647, 6.208], [8.205, 2.769, 10.046], [0.608, 2.029, 7.853], [0.932, 1.259, 5.343], [1.313, 0.875, 10.224], [3.703, 7.352, 7.886], [4.15, 5.054, 11.211], [5.804, 9.42, 7.148], [5.437, 3.098, 10.36], [7.286, 3.541, 12.711], [8.168, 1.87, 6.698], [0.068, 1.457, 9.309], [9.794, 10.191, 6.575], [9.345, 8.604, 11.769], [4.266, 1.042, 11.303], [1.127, 4.639, 11.99], [0.265, 6.257, 5.455], [1.03, 7.616, 7.527], [5.348, 8.243, 6.08], [2.071, 10.156, 6.997], [5.714, 8.797, 8.652], [7.937, 3.423, 7.072], [9.809, 2.473, 10.33], [8.584, 0.428, 7.322], [2.921, 1.338, 10.319], [4.107, 3.914, 10.045], [0.621, 6.041, 11.496], [6.418, 3.913, 6.895], [10.377, 4.962, 6.361], [2.784, 7.264, 5.47], [4.602, 7.617, 10.488], [0.152, 9.504, 13.885], [7.888, 3.794, 11.239], [1.463, 0.368, 15.663], [0.256, 6.779, 8.692], [5.774, 1.755, 11.191], [7.156, 7.376, 10.961], [2.973, 2.084, 6.774], [9.39, 7.541, 9.267], [0.846, 8.879, 5.128], [8.552, 3.693, 13.722], [8.918, 4.305, 6.117], [1.474, 0.039, 14.065], [3.539, 0.317, 22.808], [10.158, 7.314, 21.345], [6.025, 2.065, 21.045], [8.585, 5.488, 18.704], [6.022, 5.564, 21.052], [6.606, 7.391, 15.266], [7.424, 0.304, 18.902], [6.874, 5.937, 17.776], [6.336, 10.27, 15.447], [9.156, 7.435, 14.175], [0.773, 9.063, 21.052], [1.157, 4.249, 15.176], [0.771, 5.566, 21.058], [8.716, 9.186, 18.709], [4.745, 7.264, 19.111], [2.246, 2.066, 22.437], [5.989, 0.316, 17.374], [8.787, 3.814, 22.813], [8.748, 2.07, 20.849], [7.167, 8.686, 17.502], [9.964, 0.385, 19.212], [3.501, 2.072, 20.853], [4.562, 9.138, 17.132], [10.158, 3.815, 21.342], [3.391, 1.919, 18.734], [4.643, 1.99, 17.208], [0.424, 3.903, 17.067], [8.494, 2.072, 18.68], [6.023, 9.064, 21.049], [9.667, 9.616, 16.967], [6.418, 4.259, 15.687], [3.499, 9.063, 20.856], [3.536, 3.814, 22.811], [8.745, 5.564, 20.856], [2.244, 5.564, 22.441], [3.384, 9.009, 18.772], [1.721, 2.467, 17.821], [5.582, 7.275, 16.966], [2.244, 9.063, 22.44], [0.613, 0.594, 17.375], [8.787, 0.317, 22.803], [8.786, 7.315, 22.815], [7.493, 9.063, 22.437], [9.452, 7.307, 19.143], [10.161, 0.315, 21.336], [6.346, 3.813, 22.862], [3.496, 5.564, 20.855], [7.495, 2.066, 22.433], [3.536, 7.314, 22.81], [4.911, 0.315, 21.338], [6.348, 0.317, 22.863], [1.096, 3.813, 22.869], [3.274, 5.777, 18.804], [7.493, 5.563, 22.44], [4.337, 3.812, 19.157], [2.993, 5.471, 15.549], [1.098, 0.316, 22.863], [1.096, 7.317, 22.872], [6.345, 7.315, 22.865], [9.8, 2.13, 17.051], [4.689, 0.286, 19.216], [2.194, 0.094, 18.56], [4.908, 3.814, 21.337], [8.747, 9.061, 20.854], [4.415, 5.395, 17.068], [9.982, 3.897, 19.11], [0.773, 2.066, 21.049], [4.908, 7.312, 21.339], [1.93, 5.204, 17.428], [5.947, 3.739, 17.449], [2.197, 7.458, 18.778], [7.37, 3.767, 18.978], [0.301, 3.296, 13.337], [6.362, 2.178, 12.671], [4.697, 9.023, 14.277], [3.79, 4.825, 13.862], [7.117, 2.035, 17.182], [2.854, 9.83, 13.698], [3.723, 7.257, 15.475], [8.14, 9.051, 15.405], [9.327, 5.167, 16.814], [7.922, 5.522, 15.03]]}, "structure_after_r2SCAN": {"cell_angstrom": [10.5, 10.5, 28.0], "elements": "Si Si O O Si O O Si O Si Si Si O O O O Si Si O O O O Si O O O O O Si O Si O O O O O Si O Si O Si O O O O O O O O O Si O Si Si Si Si O Si O O O O O Si Si O O O O O O Si O Hf O Hf O O O O O O O O O Hf O Hf Hf O O O O O O Hf Hf O Hf Hf O O O O O O Hf Hf O Hf Hf Hf O O Hf O Hf O O Hf O Hf O O Hf Hf O Hf O O O O O O Hf O O O O Hf O Hf O O Gd O Gd O O O O Gd O Gd", "tags": "0110000100011010001011010101101001010110101110000001011100011110110101012221211111212112122112121111211222211121222122222222121122211122112211111111111111", "positions_angstrom": [[4.136, 7.156, 6.327], [9.972, 8.227, 13.044], [7.11, 1.482, 10.264], [8.192, 3.64, 8.645], [0.783, 10.255, 5.979], [3.46, 0.611, 9.011], [5.888, 6.121, 8.545], [4.599, 5.375, 12.654], [10.328, 5.417, 7.924], [1.398, 2.364, 6.472], [1.23, 7.497, 5.898], [5.695, 7.907, 11.636], [0.765, 7.281, 12.676], [1.045, 3.868, 6.048], [2.763, 2.936, 10.202], [9.166, 0.664, 8.844], [3.33, 0.616, 7.404], [4.938, 7.411, 8.942], [4.928, 6.97, 12.792], [4.761, 0.127, 6.864], [6.118, 4.796, 12.867], [9.424, 6.075, 11.329], [5.347, 4.935, 7.523], [0.844, 1.459, 13.1], [4.253, 4.158, 8.433], [5.847, 9.272, 12.43], [7.31, 9.97, 7.08], [1.153, 6.575, 10.024], [8.691, 7.408, 10.705], [4.71, 5.647, 6.208], [8.187, 2.763, 10.042], [0.608, 2.029, 7.853], [0.932, 1.259, 5.343], [1.291, 0.842, 10.209], [3.703, 7.352, 7.886], [3.994, 5.095, 11.155], [5.804, 9.42, 7.148], [5.374, 3.14, 10.43], [7.153, 3.557, 12.711], [8.168, 1.87, 6.698], [0.062, 1.455, 9.305], [9.794, 10.191, 6.575], [9.266, 8.639, 11.615], [4.224, 1.032, 11.306], [1.128, 4.743, 11.98], [0.265, 6.257, 5.455], [1.03, 7.616, 7.527], [5.348, 8.243, 6.08], [2.071, 10.156, 6.997], [5.714, 8.797, 8.652], [7.937, 3.423, 7.072], [9.799, 2.476, 10.327], [8.584, 0.428, 7.322], [2.886, 1.317, 10.314], [4.04, 3.923, 10.032], [0.577, 6.131, 11.501], [6.418, 3.913, 6.895], [10.377, 4.962, 6.361], [2.784, 7.264, 5.47], [4.566, 7.652, 10.474], [-0.132, 9.595, 13.807], [7.901, 3.746, 11.286], [1.095, 0.544, 15.533], [0.256, 6.779, 8.692], [5.725, 1.751, 11.179], [7.087, 7.33, 10.958], [2.973, 2.084, 6.774], [9.329, 7.498, 9.193], [0.846, 8.879, 5.128], [8.342, 3.786, 13.784], [8.918, 4.305, 6.117], [1.173, 0.146, 13.955], [3.16, 0.458, 22.665], [9.78, 7.456, 21.202], [5.646, 2.207, 20.902], [8.282, 5.62, 18.584], [5.644, 5.706, 20.909], [6.3, 7.555, 15.175], [7.105, 0.446, 18.774], [6.607, 6.102, 17.634], [6.007, 10.44, 15.356], [8.866, 7.528, 14.022], [0.394, 9.204, 20.909], [0.864, 4.334, 15.05], [0.392, 5.707, 20.915], [8.384, 9.328, 18.563], [4.418, 7.403, 18.988], [1.867, 2.207, 22.294], [5.672, 0.442, 17.264], [8.408, 3.955, 22.67], [8.369, 2.212, 20.706], [6.836, 8.839, 17.388], [9.629, 0.529, 19.08], [3.122, 2.214, 20.71], [4.251, 9.258, 16.996], [9.779, 3.956, 21.199], [3.052, 2.042, 18.597], [4.308, 2.12, 17.086], [0.123, 4.026, 16.921], [8.162, 2.222, 18.55], [5.644, 9.205, 20.906], [9.317, 9.786, 16.829], [6.081, 4.409, 15.596], [3.12, 9.204, 20.713], [3.158, 3.956, 22.668], [8.366, 5.705, 20.713], [1.866, 5.705, 22.298], [3.069, 9.14, 18.623], [1.379, 2.587, 17.718], [5.288, 7.41, 16.869], [1.866, 9.205, 22.297], [0.268, 0.747, 17.252], [8.408, 0.459, 22.66], [8.407, 7.456, 22.672], [7.115, 9.205, 22.294], [9.123, 7.452, 19.025], [9.783, 0.457, 21.193], [5.967, 3.955, 22.719], [3.117, 5.705, 20.712], [7.117, 2.207, 22.29], [3.157, 7.455, 22.667], [4.532, 0.457, 21.195], [5.969, 0.458, 22.72], [0.717, 3.955, 22.726], [2.954, 5.91, 18.662], [7.115, 5.705, 22.297], [4.006, 3.937, 19.03], [2.701, 5.573, 15.424], [0.72, 0.457, 22.72], [0.717, 7.458, 22.729], [5.967, 7.457, 22.722], [9.466, 2.283, 16.936], [4.348, 0.418, 19.086], [1.881, 0.21, 18.372], [4.529, 3.956, 21.194], [8.369, 9.202, 20.711], [4.113, 5.537, 16.96], [9.64, 4.025, 18.998], [0.395, 2.208, 20.906], [4.53, 7.454, 21.196], [1.633, 5.293, 17.303], [5.606, 3.844, 17.331], [1.897, 7.592, 18.595], [7.044, 3.919, 18.827], [0.036, 3.378, 13.129], [6.32, 2.143, 12.663], [4.428, 9.137, 14.199], [3.62, 4.888, 13.828], [6.779, 2.168, 17.07], [2.555, 9.93, 13.611], [3.404, 7.351, 15.341], [7.835, 9.248, 15.184], [9.073, 5.322, 16.726], [7.662, 5.659, 14.998]]}, "run_times": ["melt and quench of 2 cells with the learned potential PET-MAD, 64 runs (154 atoms): 1,945 to 4,539 s each on 4 vCPUs (AMD EPYC, Intel Xeon).", "r²SCAN relaxation in VASP, 128 runs (154 atoms): 628 to 22,147 s each on 16 vCPUs (AMD EPYC, Intel Xeon).", "HSE06 single point in VASP, 4 runs (154 atoms): 990 to 1,889 s each on 16 vCPUs (AMD EPYC)."]}